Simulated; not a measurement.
{"formula": "CdBeSe2", "space_group": "Cm", "property": "relaxed structure and formation energy", "method": {"name": "r²SCAN", "program": "dft", "known_error": "On compounds other than oxides and halides in our tests, it missed measured formation enthalpies by 0.06 eV per atom and volumes by 1.6% on average. Its competing phases and elements may have used any of our builds. Put on one zero, their energies agreed within 0.13 meV per atom in nine of ten, but about one magnetic run in fifty ended in another state."}, "notes": ["A learned potential took the relaxation's first steps, and DFT finished it. No distortion of lower symmetry was looked for, except any that an order of spins or orbitals brings, so the crystal may be unstable against one.", "The hull is built from a list of measured and predicted phases of these elements, in the same method. Most of those were relaxed by a learned potential and then loosely by DFT, which in a few left the potential's cell as it was.", "A label such as Cd1 counts that element's sites, in the structure's order.", "The formation energy is relative to hcp Cd, hcp Be and trigonal Se.", "The gap in r²SCAN is typically 20 to 30% too narrow, by our tests."], "structure": {"cell": {"a": 13.064, "b": 3.915, "c": 7.059, "beta": 98.6}, "sites": [["Cd", "2a", 0, 0, 0], ["Cd", "2a", 0.2383, 0, 0.7205], ["Be", "2a", 0.4878, 0, 0.471], ["Be", "2a", 0.7481, 0, 0.2425], ["Se", "2a", 0.2039, 0, 0.0798], ["Se", "2a", 0.4415, 0, 0.7605], ["Se", "2a", 0.6611, 0, 0.4945], ["Se", "2a", 0.9221, 0, 0.3238]], "relaxed_in": "r²SCAN", "before_relaxation": {"source": "a calculated one from the Alexandria database", "space_group": "Cm", "cell": {"a": 13.153, "b": 3.938, "c": 7.104, "beta": 98.55}, "sites": [["Cd", "2a", 0, 0, 0], ["Cd", "2a", 0.2377, 0, 0.7208], ["Be", "2a", 0.4872, 0, 0.4705], ["Be", "2a", 0.7479, 0, 0.2437], ["Se", "2a", 0.2043, 0, 0.0824], ["Se", "2a", 0.4411, 0, 0.7593], ["Se", "2a", 0.6598, 0, 0.4935], ["Se", "2a", 0.9215, 0, 0.325]]}}, "values": {"formation_energy_eV_per_atom": -0.796, "energy_above_hull_meV_per_atom": 55, "cohesive_energy_eV_per_atom": 3.28, "band_gap_eV": 2.03, "gap_is_direct": true, "least_direct_gap_eV": 2.03, "density_g_per_cm3": 5.2, "volume_Å3_per_atom": 22.31, "magnetic_order": "none", "dimensions_of_bonding": 3, "is_polar": true, "nearest_neighbours_Å": {"Be–Se": 2.22, "Cd–Se": 2.62}, "neighbours": {"Cd1 and Cd2": "4 Se at 2.62 to 2.64 Å [CdSe₄ tetrahedron, angles 96 to 119°]", "Be1 and Be2": "4 Se at 2.22 to 2.32 Å [BeSe₄ tetrahedron, angles 106 to 117°]", "Se1 and Se3": "2 Be at 2.24 to 2.30 Å (117 to 124° apart) and 2 Cd at 2.63 to 2.64 Å", "Se2": "1 Be at 2.22 Å and 3 Cd (2 at 2.62 and 1 at 2.63 Å)", "Se4": "3 Be (1 at 2.26 and 2 at 2.32 Å) and 1 Cd at 2.64 Å"}, "shortest_distances_of_other_pairs_Å": {"Be–Be": 3.84, "Cd–Be": 3.88, "Cd–Cd": 3.91}, "lowest_mixture_of_other_formulas": [{"formula": "BeSe", "space_group": "F-43m", "share_of_atoms": 0.5, "formation_energy_eV_per_atom": -0.939, "structure_is_from": "the Materials Project"}, {"formula": "CdSe", "space_group": "P6_3mc", "share_of_atoms": 0.5, "formation_energy_eV_per_atom": -0.765, "structure_is_from": "the Materials Project"}], "energy_above_that_mixture_meV_per_atom": 55}, "notes_on_the_results": {"notes": ["Through its 4 Se, each Cd shares corners with 5 Cd (Cd–Se–Cd 96 to 105°) and 7 Be. Through its 4 Se, each Be shares corners with 7 Cd and 5 Be (Be–Se–Be 114 to 124°).", "Another structure of this formula, one built by analogy in space group P-4m2, lies 22 meV per atom above the crystal.", "No moments survive from a start with parallel spins.", "The band gap is direct, at Γ."]}, "run_times": {"relaxation_and_ground_state": ["The learned potential PET-MAD, first guess at the structure, which DFT may not use (8 atoms): 10 s on 4 vCPUs (Intel Xeon).", "r²SCAN single point, 2 runs (8 atoms): 20 s (60 k-points, spin-polarised) and 25 s (225 k-points) on 4 vCPUs (AMD EPYC).", "r²SCAN relaxation (8 atoms, 60 k-points, 4 steps): 18 s on 4 vCPUs (AMD EPYC).", "r²SCAN single point with band energies, 2 runs (8 atoms, 60 k-points): 11 s (bands at 21 k-points) and 27 s (bands at 112 k-points) on 4 vCPUs (AMD EPYC).", "Together these used 7.4 vCPU-minutes."]}}